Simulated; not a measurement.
{"formula": "CuSO4", "space_group": "Pnma", "property": "relaxed structure and ground state", "method": {"name": "vdW-DF-cx", "program": "VASP 6.6.1", "in_general": "The crystal is relaxed with density functional theory in VASP, a plane-wave PAW code, using vdW-DF-cx, a nonlocal van der Waals functional, with spin. DFT starts from a learned potential's guess (PET-MAD or PET-OMat) where that lies near the starting structure, and from the starting structure too where the guess goes far. A few collinear magnetic orders are tried wherever a moment survives, and the relaxation keeps the starting symmetry unless such an order lowers it. All this is at 0 K, for perfectly ordered crystals, without zero-point energy, spin–orbit coupling or a Hubbard U. VASP gives the energies, forces and stresses, and our own optimiser moves the atoms and the cell, with the stress corrected for the finite cutoff."}, "caution": "Some of these results are doubtful; see the notes after them.", "values": {"volume_Å3_per_atom": 11.38, "density_g_per_cm3": 3.88, "formation_energy_eV_per_atom": -1.091, "band_gap_eV": 0.39, "least_direct_gap_eV": 0.51, "magnetic_order": "antiferromagnetic", "net_spin_moment_μB_per_formula_unit": 0.0, "largest_atomic_spin_moment_μB": 0.56}, "structure": {"cell": {"a": 8.414, "b": 6.644, "c": 4.885}, "sites": [["Cu", "4a", 0, 0, 0], ["S", "4c", 0.184, 0.25, 0.4501], ["O", "4c", 0.1355, 0.25, 0.738], ["O", "4c", 0.368, 0.25, 0.4269], ["O", "8d", 0.1324, 0.0621, 0.3118]], "relaxed_in": "vdW-DF-cx", "starting_structure": "a measured one from the Crystallography Open Database", "before_relaxation": {"space_group": "Pnma", "cell": {"a": 8.409, "b": 6.709, "c": 4.833}, "sites": [["Cu", "4a", 0, 0, 0], ["S", "4c", 0.1836, 0.25, 0.4498], ["O", "4c", 0.1293, 0.25, 0.7353], ["O", "4c", 0.3646, 0.25, 0.4385], ["O", "8d", 0.1328, 0.0674, 0.3083]]}}, "measured": ["Measured at an unlisted temperature: a = 8.409 Å, b = 6.709 Å and c = 4.833 Å (Wildner and Giester, Mineralogy and Petrology, 1988; COD 9009830). The relaxed volume is 0.2% larger. In the measured cell, the relaxed fractional coordinates put every atom within 0.07 Å of its measured place."], "notes_on_the_results": {"notes": ["Relaxed CuSO₄: space group Pnma, 24 atoms in the primitive cell, 11.38 Å³ per atom, 3.88 g/cm³", "Neighbours: Cu has 6 O (2 at 1.93, 2 at 2.03 and 2 at 2.39 Å) [CuO₆ octahedron, uneven bonds, angles 78 to 102°]. S has 4 O (1 at 1.46, 2 at 1.48 and 1 at 1.55 Å). O1 has 1 S at 1.46 Å and 2 Cu at 2.39 Å. O2 has 1 S at 1.55 Å and 2 Cu at 2.03 Å. O3 has 1 S at 1.48 Å and 1 Cu at 1.93 Å (S–O–Cu 135°). The shortest Cu–Cu distance is 3.32 Å.", "Formation energy: −1.091 eV per atom, from fcc Cu (space group Fm-3m), orthorhombic S₈ (space group Fddd) and O₂ molecules.", "Magnetism: antiferromagnetic, with no net moment. Spins are opposed in all of the Cu–Cu pairs at 3.32 Å. The spins form alternating (010) layers, 3.3 Å apart. The moments within atomic spheres, whose radii are about 0.4 of each atom's shortest bond and so grow with it, are Cu ±0.56 μB.", "This is the lowest state found from 13 collinear starts. On the structure relaxed from parallel spins, rougher runs with fewer k-points give the states these energies in meV per Cu, by the share of Cu–Cu pairs that are opposed: all at 3.31 Å, all at 4.86 Å and half at 4.87 Å, −28; this order (all at 3.31 Å, none at 4.86 Å and none at 4.87 Å), −26; all at 3.31 Å, none at 4.86 Å and half at 4.87 Å, −24; all at 3.31 Å, none at 4.86 Å and all at 4.87 Å, −20; parallel, 0. With each relaxed and with the full k-points, this state lies 30 meV per Cu below parallel spins. The order that is lowest in the list has no final run to set against this one, so the pattern of the opposed spins is in doubt. The list leaves out further states, from −15.3 up. In the list, the state at 0 is a metal.", "Band gap (vdW-DF-cx): 0.39 eV, indirect, from Γ to the zone-boundary point k = (0, 0.5, 0). The least direct gap is 0.51 eV, at a point near k = (0.24, 0.26, 0.01). Here k is in the reciprocal axes of the conventional cell."], "on_the_method": {"caveats": ["The order that is lowest in the list has no final run to set against this one, so the pattern of the opposed spins is in doubt."]}}, "run_times": {"this_calculation": ["VASP, vdW-DF-cx single point, 19 runs: from 44 s (24 atoms, 48 k-points, light settings) to 7.1 min (48 atoms, 30 k-points, spin-polarised, light settings) on 32 vCPUs, summing to 69 min.", "The learned potential PET-OMat, finite-difference Hessian to precondition DFT's relaxation, 2 runs (24 atoms): 9 to 16 s each on 4 vCPUs (AMD EPYC).", "VASP, vdW-DF-cx relaxation, 2 runs (24 atoms, spin-polarised): 10 min (54 k-points, 4 steps) and 26 min (72 k-points, 6 steps) on 32 vCPUs.", "VASP, vdW-DF-cx single point with band energies (24 atoms, 72 k-points, bands at 239 k-points, spin-polarised): 13 min on 32 vCPUs (AMD EPYC).", "Together these used 63 vCPU-hours."]}}